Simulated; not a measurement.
{"series": "Wet etching by H₂SO₅, as an oxidant, with 3 further water molecules: Si–H on cages cut from silicon", "what_changes": "the site", "about": "These values are gathered from the members' own records, and the series may have further members that aren't given here. A pair of members is compared in the methods that have both. The methods disagree on it if two put it in opposite orders, each by more than any stated margin, and it's otherwise too close to tell if one is within that margin. Signs are counted likewise. A percentage is null where the mean size is within the margin. Agreement between methods doesn't show that they're right.", "quantities": [{"quantity": "the free-energy barrier at 25 °C, in kJ/mol, as the largest rise from the separate reactants, their complex or an intermediate", "methods_and_checks": ["Each cluster is a free molecule, whose name gives the bond that breaks after a dash, or as atoms 1 and 2 of its SMILES, and one step's rate isn't a film's etch rate. The functionals' values are def2-TZVPD single points by PySCF 2.15.1, in SMD water unless another continuum is named, on B3LYP-D4's structures, which a learned potential proposed, and with B3LYP-D4's vibrations. Any CCSD(T) is Psi4 1.11's DLPNO, with MP2's correction to the basis limit and ωB97M-V's solvation. The separate reactants are the cluster alone, and the etchant with its waters, each at 1 mol/L but for water, which is pure. Every method's barrier is along the path whose top is the lowest found by ωB97M-V, though it may start from a minimum beside that path, and every method's highest free energy is on that same path, which needn't be the lowest by the other methods. These calculations missed their check against measurements. ωB97M-V's barriers are 13 kJ/mol (17%) off on average for molecules in water, and order 49 of 53 clearly different pairs rightly, but its differences are about as far off as the measured ones are large. Against films' etch rates it's 27 kJ/mol (30%) off for Si, Ge and their compounds, and 44 (54%) too low for metals' oxides. It orders only 24 of 35 clear pairs of films rightly, and wrongly makes nitride faster than silica in dilute HF, and Ge slower than Si in H₂O₂.", "In our oxidations by peroxides, ωB97M-V is on average 14 kJ/mol (about 12% of the barrier) above CCSD(T) at 100 highest saddles whose O–O is over 1.7 Å, by up to 49, but on average level with it at 292 shorter ones. So a barrier with a long O–O is probably too high, and its choice between two mechanisms with unlike O–O lengths is unreliable.", "The products' complex is the lowest oxidised form that was found, which may lie further steps beyond the last saddle.", "The etchant's parts start together, and the cost of bringing them together from a dilute bath is left out."], "members": [{"member": "Si–H at a corner of a ten-atom cage cut from silicon and capped with H, as on a (111) face", "note": "Oxidation in one step. Its zero leaves out the coming together of HSO₅⁻ and H₃O⁺ from a dilute bath, whose free energy is +20 kJ/mol by ωB97M-V at 1 mol/L, from three waters round each. Its record lists a doubt.", "ωB97M-V": 136.8, "PBE0-D3(BJ)": 100.8, "r²SCAN-D4": 67.7, "LC-ωPBE-D3(BJ)": 150.5, "ωB97M-V in C-PCM": 145.1}, {"member": "SiH–H on an edge of a ten-atom cage cut from silicon and capped with H, as on a (100) face", "note": "Oxidation in one step. Its zero leaves out the coming together of HSO₅⁻ and H₃O⁺ from a dilute bath, whose free energy is +20 kJ/mol by ωB97M-V at 1 mol/L, from three waters round each. Its record lists a doubt.", "ωB97M-V": 139.8, "PBE0-D3(BJ)": 105.9, "r²SCAN-D4": 76.2, "LC-ωPBE-D3(BJ)": 153.8, "ωB97M-V in C-PCM": 152.1}, {"member": "Si(OH)–H on an edge of a ten-atom cage cut from silicon and capped with H, as on a (100) face", "note": "Oxidation in one step. Its zero leaves out the coming together of HSO₅⁻ and H₃O⁺ from a dilute bath, whose free energy is +20 kJ/mol by ωB97M-V at 1 mol/L, from three waters round each. Its record lists a doubt.", "ωB97M-V": 127.0, "PBE0-D3(BJ)": 93.7, "r²SCAN-D4": 64.5, "LC-ωPBE-D3(BJ)": 142.9, "ωB97M-V in C-PCM": 131.2}, {"member": "Si–H on the dimer of a nine-atom cage cut from Si(100) and capped with H", "note": "Oxidation in one step. Its zero leaves out the coming together of HSO₅⁻ and H₃O⁺ from a dilute bath, whose free energy is +20 kJ/mol by ωB97M-V at 1 mol/L, from three waters round each. Its record lists a doubt.", "ωB97M-V": 138.3, "PBE0-D3(BJ)": 100.7, "r²SCAN-D4": 68.0, "LC-ωPBE-D3(BJ)": 151.8, "ωB97M-V in C-PCM": 146.1}], "agreement": {"margin": 4.0, "all methods": {"on_each_member's_sign": {"agree": 4, "disagree": 0}, "on_each_pair's_order": {"agree": 1, "disagree": 0, "too_close_to_tell": 5}}, "PBE0-D3(BJ) against ωB97M-V": {"on_each_member's_sign": {"agree": 4, "disagree": 0}, "on_each_pair's_order": {"agree": 3, "disagree": 0, "too_close_to_tell": 3}, "mean_difference": -35.2, "mean_absolute_difference_as_percent_of_the_mean_size": 26.0, "mean_absolute_difference_in_changes_between_members_as_percent_of_their_mean_size": 37.6}, "r²SCAN-D4 against ωB97M-V": {"on_each_member's_sign": {"agree": 4, "disagree": 0}, "on_each_pair's_order": {"agree": 1, "disagree": 0, "too_close_to_tell": 5}, "mean_difference": -66.4, "mean_absolute_difference_as_percent_of_the_mean_size": 49.0, "mean_absolute_difference_in_changes_between_members_as_percent_of_their_mean_size": 72.4}, "LC-ωPBE-D3(BJ) against ωB97M-V": {"on_each_member's_sign": {"agree": 4, "disagree": 0}, "on_each_pair's_order": {"agree": 3, "disagree": 0, "too_close_to_tell": 3}, "mean_difference": 14.3, "mean_absolute_difference_as_percent_of_the_mean_size": 10.5, "mean_absolute_difference_in_changes_between_members_as_percent_of_their_mean_size": 18.8}, "ωB97M-V in C-PCM against ωB97M-V": {"on_each_member's_sign": {"agree": 4, "disagree": 0}, "on_each_pair's_order": {"agree": 3, "disagree": 0, "too_close_to_tell": 3}, "mean_difference": 8.15, "mean_absolute_difference_as_percent_of_the_mean_size": 6.0, "mean_absolute_difference_in_changes_between_members_as_percent_of_their_mean_size": 62.2}}}, {"quantity": "the path's highest free energy above the separate reactants at 25 °C, in kJ/mol", "methods_and_checks": ["Each cluster is a free molecule, whose name gives the bond that breaks after a dash, or as atoms 1 and 2 of its SMILES, and one step's rate isn't a film's etch rate. The functionals' values are def2-TZVPD single points by PySCF 2.15.1, in SMD water unless another continuum is named, on B3LYP-D4's structures, which a learned potential proposed, and with B3LYP-D4's vibrations. Any CCSD(T) is Psi4 1.11's DLPNO, with MP2's correction to the basis limit and ωB97M-V's solvation. The separate reactants are the cluster alone, and the etchant with its waters, each at 1 mol/L but for water, which is pure. Every method's barrier is along the path whose top is the lowest found by ωB97M-V, though it may start from a minimum beside that path, and every method's highest free energy is on that same path, which needn't be the lowest by the other methods. These calculations missed their check against measurements. ωB97M-V's barriers are 13 kJ/mol (17%) off on average for molecules in water, and order 49 of 53 clearly different pairs rightly, but its differences are about as far off as the measured ones are large. Against films' etch rates it's 27 kJ/mol (30%) off for Si, Ge and their compounds, and 44 (54%) too low for metals' oxides. It orders only 24 of 35 clear pairs of films rightly, and wrongly makes nitride faster than silica in dilute HF, and Ge slower than Si in H₂O₂.", "In our oxidations by peroxides, ωB97M-V is on average 14 kJ/mol (about 12% of the barrier) above CCSD(T) at 100 highest saddles whose O–O is over 1.7 Å, by up to 49, but on average level with it at 292 shorter ones. So a barrier with a long O–O is probably too high, and its choice between two mechanisms with unlike O–O lengths is unreliable.", "The products' complex is the lowest oxidised form that was found, which may lie further steps beyond the last saddle.", "The etchant's parts start together, and the cost of bringing them together from a dilute bath is left out."], "members": [{"member": "Si–H at a corner of a ten-atom cage cut from silicon and capped with H, as on a (111) face", "ωB97M-V": 136.8, "PBE0-D3(BJ)": 100.8, "r²SCAN-D4": 67.7, "LC-ωPBE-D3(BJ)": 150.5, "ωB97M-V in C-PCM": 145.1}, {"member": "SiH–H on an edge of a ten-atom cage cut from silicon and capped with H, as on a (100) face", "ωB97M-V": 139.8, "PBE0-D3(BJ)": 105.9, "r²SCAN-D4": 76.2, "LC-ωPBE-D3(BJ)": 153.8, "ωB97M-V in C-PCM": 152.1}, {"member": "Si(OH)–H on an edge of a ten-atom cage cut from silicon and capped with H, as on a (100) face", "ωB97M-V": 127.0, "PBE0-D3(BJ)": 93.7, "r²SCAN-D4": 64.5, "LC-ωPBE-D3(BJ)": 142.9, "ωB97M-V in C-PCM": 131.2}, {"member": "Si–H on the dimer of a nine-atom cage cut from Si(100) and capped with H", "ωB97M-V": 138.3, "PBE0-D3(BJ)": 100.7, "r²SCAN-D4": 68.0, "LC-ωPBE-D3(BJ)": 151.8, "ωB97M-V in C-PCM": 146.1}], "agreement": {"margin": 4.0, "all methods": {"on_each_member's_sign": {"agree": 4, "disagree": 0}, "on_each_pair's_order": {"agree": 1, "disagree": 0, "too_close_to_tell": 5}}, "PBE0-D3(BJ) against ωB97M-V": {"on_each_member's_sign": {"agree": 4, "disagree": 0}, "on_each_pair's_order": {"agree": 3, "disagree": 0, "too_close_to_tell": 3}, "mean_difference": -35.2, "mean_absolute_difference_as_percent_of_the_mean_size": 26.0, "mean_absolute_difference_in_changes_between_members_as_percent_of_their_mean_size": 37.6}, "r²SCAN-D4 against ωB97M-V": {"on_each_member's_sign": {"agree": 4, "disagree": 0}, "on_each_pair's_order": {"agree": 1, "disagree": 0, "too_close_to_tell": 5}, "mean_difference": -66.4, "mean_absolute_difference_as_percent_of_the_mean_size": 49.0, "mean_absolute_difference_in_changes_between_members_as_percent_of_their_mean_size": 72.4}, "LC-ωPBE-D3(BJ) against ωB97M-V": {"on_each_member's_sign": {"agree": 4, "disagree": 0}, "on_each_pair's_order": {"agree": 3, "disagree": 0, "too_close_to_tell": 3}, "mean_difference": 14.3, "mean_absolute_difference_as_percent_of_the_mean_size": 10.5, "mean_absolute_difference_in_changes_between_members_as_percent_of_their_mean_size": 18.8}, "ωB97M-V in C-PCM against ωB97M-V": {"on_each_member's_sign": {"agree": 4, "disagree": 0}, "on_each_pair's_order": {"agree": 3, "disagree": 0, "too_close_to_tell": 3}, "mean_difference": 8.15, "mean_absolute_difference_as_percent_of_the_mean_size": 6.0, "mean_absolute_difference_in_changes_between_members_as_percent_of_their_mean_size": 62.2}}}, {"quantity": "the free energy of the whole reaction with the neutral reagent, between separate molecules with no explicit water at 25 °C, in kJ/mol", "methods_and_checks": ["Each cluster is a free molecule, whose name gives the bond that breaks after a dash, or as atoms 1 and 2 of its SMILES, and one step's rate isn't a film's etch rate. The functionals' values are def2-TZVPD single points by PySCF 2.15.1, in SMD water unless another continuum is named, on B3LYP-D4's structures, which a learned potential proposed, and with B3LYP-D4's vibrations. Any CCSD(T) is Psi4 1.11's DLPNO, with MP2's correction to the basis limit and ωB97M-V's solvation. The separate reactants are the cluster alone, and the etchant with its waters, each at 1 mol/L but for water, which is pure.", "Against eight measured equilibria, ωB97M-V's net reactions are 28 kJ/mol (109%) too favourable for the four in which HF replaces a borate's OH, and 6 (47%) off on average for the rest."], "members": [{"member": "Si–H at a corner of a ten-atom cage cut from silicon and capped with H, as on a (111) face", "ωB97M-V": -417.1, "PBE0-D3(BJ)": -411.1, "r²SCAN-D4": -406.3, "LC-ωPBE-D3(BJ)": -420.7, "CCSD(T)": -424.2, "ωB97M-V in C-PCM": -413.5}, {"member": "SiH–H on an edge of a ten-atom cage cut from silicon and capped with H, as on a (100) face", "ωB97M-V": -423.8, "PBE0-D3(BJ)": -417.0, "r²SCAN-D4": -412.0, "LC-ωPBE-D3(BJ)": -427.7, "CCSD(T)": -431.3, "ωB97M-V in C-PCM": -420.4}, {"member": "Si(OH)–H on an edge of a ten-atom cage cut from silicon and capped with H, as on a (100) face", "ωB97M-V": -454.6, "PBE0-D3(BJ)": -446.9, "r²SCAN-D4": -442.8, "LC-ωPBE-D3(BJ)": -458.6, "CCSD(T)": -461.7, "ωB97M-V in C-PCM": -451.3}, {"member": "Si–H on the dimer of a nine-atom cage cut from Si(100) and capped with H", "ωB97M-V": -416.7, "PBE0-D3(BJ)": -411.1, "r²SCAN-D4": -406.1, "LC-ωPBE-D3(BJ)": -420.8, "CCSD(T)": -424.2, "ωB97M-V in C-PCM": -413.2}], "agreement": {"margin": 4.0, "all methods": {"on_each_member's_sign": {"agree": 4, "disagree": 0}, "on_each_pair's_order": {"agree": 5, "disagree": 0, "too_close_to_tell": 1}}, "PBE0-D3(BJ) against ωB97M-V": {"on_each_member's_sign": {"agree": 4, "disagree": 0}, "on_each_pair's_order": {"agree": 5, "disagree": 0, "too_close_to_tell": 1}, "mean_difference": 6.53, "mean_absolute_difference_as_percent_of_the_mean_size": 1.5, "mean_absolute_difference_in_changes_between_members_as_percent_of_their_mean_size": 5.9}, "r²SCAN-D4 against ωB97M-V": {"on_each_member's_sign": {"agree": 4, "disagree": 0}, "on_each_pair's_order": {"agree": 5, "disagree": 0, "too_close_to_tell": 1}, "mean_difference": 11.2, "mean_absolute_difference_as_percent_of_the_mean_size": 2.6, "mean_absolute_difference_in_changes_between_members_as_percent_of_their_mean_size": 3.8}, "LC-ωPBE-D3(BJ) against ωB97M-V": {"on_each_member's_sign": {"agree": 4, "disagree": 0}, "on_each_pair's_order": {"agree": 5, "disagree": 0, "too_close_to_tell": 1}, "mean_difference": -3.9, "mean_absolute_difference_as_percent_of_the_mean_size": 0.9, "mean_absolute_difference_in_changes_between_members_as_percent_of_their_mean_size": 1.3}, "CCSD(T) against ωB97M-V": {"on_each_member's_sign": {"agree": 4, "disagree": 0}, "on_each_pair's_order": {"agree": 5, "disagree": 0, "too_close_to_tell": 1}, "mean_difference": -7.3, "mean_absolute_difference_as_percent_of_the_mean_size": 1.7, "mean_absolute_difference_in_changes_between_members_as_percent_of_their_mean_size": 1.3}, "ωB97M-V in C-PCM against ωB97M-V": {"on_each_member's_sign": {"agree": 4, "disagree": 0}, "on_each_pair's_order": {"agree": 5, "disagree": 0, "too_close_to_tell": 1}, "mean_difference": 3.45, "mean_absolute_difference_as_percent_of_the_mean_size": 0.8, "mean_absolute_difference_in_changes_between_members_as_percent_of_their_mean_size": 0.8}}}]}